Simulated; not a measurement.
{"formula": "CdInICl2", "space_group": "P2_1/m", "property": "refractive index and optical absorption", "method": {"name": "r²SCAN+rVV10 by independent particles, moved to HSE06's gap, without excitons, local fields, phonons or spin–orbit coupling", "program": "dft", "known_error": "In our tests on 54 crystals with direct gaps over 1.2 eV, it missed the refractive index measured below the gap by 3% on average, while Abbe numbers were about a quarter too high, and absorption near the edge was often only half the measured."}, "notes": ["If p, d or f levels of I form a band edge, spin–orbit coupling mixes them, which can brighten a weak or forbidden transition, though not one that parity forbids, and can shrink the spread between polarisations.", "The onsets share the error of HSE06's gap. In our tests on 31 oxides and halides of Zn, Cd, Ga, In, Ge, Sn or Sb, HSE06's gap was nearly always narrower than the measured one, by 0.55 eV on average.", "Coordinates of k are in the reciprocal axes of the conventional cell.", "The remaining notes are on the crystal's structure and ground state.", "The gap of a halide in r²SCAN+rVV10 is typically 25 to 35% too narrow, by our tests."], "caution": "Some of these results are doubtful; see the notes after them.", "structure": {"cell": {"a": 8.43, "b": 4.966, "c": 7.198, "beta": 85.24}, "sites": [["Cd", "2e", 0.0906, 0.25, 0.2038], ["In", "2e", 0.3025, 0.25, 0.7207], ["I", "2e", 0.4141, 0.25, 0.2707], ["Cl", "2e", 0.8612, 0.25, 0.4391], ["Cl", "2e", 0.8847, 0.25, 0.933]], "relaxed_in": "r²SCAN+rVV10", "starting_structure": "a calculated one from the Alexandria database"}, "values": {"refractive_index_at_long_wavelengths": 2.21, "electronic_permittivity": 4.87, "refractive_index_at_589_nm": 2.34, "refractive_index_at_589_nm_by_polarisation": {"along b": 2.29, "at 16° from c": 2.34, "at 21° from a": 2.39}, "birefringence_at_long_wavelengths": 0.075, "birefringence_at_589_nm": 0.098, "abbe_number": 11, "onset_of_direct_absorption_at_1_per_μm_eV": 3.09, "onset_above_band_gap_eV": 0.27, "onset_of_direct_absorption_at_10_per_μm_eV": 3.49, "direct_absorption_at_589_nm_per_μm": 0, "efficiency_of_an_ideal_solar_cell_0.5_μm_thick_by_direct_absorption_percent": 3.1}, "ground_state": {"method": "r²SCAN+rVV10", "program": "dft", "energy_above_hull_meV_per_atom": 68, "magnetic_order": "none"}, "notes_on_the_results": {"notes": ["Every transition is moved up by 0.44 eV, which makes the least direct gap 3.09 eV, as in HSE06. The band gap in HSE06 is 2.83 eV, and without phonons nothing is absorbed between the two.", "The transition across r²SCAN+rVV10's least direct gap, at a point near k = (0.5, 0, 0.39), is weak: its Kane energy 2|p|²/m is 0.83 eV, as a mean over polarisations. The first transition at that point whose mean Kane energy is 1 eV or more lies 0.67 eV higher.", "Some polarisation reaches 1 per μm at 3.09 eV, and at 3.34 eV all of them do, a spread of 0.25 eV. The first polarisation lies at 42° from c and the last along b, 90° apart.", "Up to 10 eV, the mean ε₂, smoothed by 0.1 eV, has peaks of 8.6 at 5.7 eV and 3.9 at 8.9 eV.", "Sunlight (AM1.5G) offers 2.9 mA/cm² above the band gap of 2.83 eV, of which a film 500 nm thick on a mirror, with no reflection at its front, absorbs 1.4 by direct transitions. With only the radiative loss of a perfect absorber with that gap, a film's efficiency would be 3.1%.", "Spin–orbit coupling, which is left out, narrows the least direct gap by 0.06 eV, and may move the onsets by as much.", "The remaining notes are on the crystal's structure and ground state.", "The crystal's relaxation moved far from the starting structure.", "The crystal's strongest bonds, judged by their lengths, formed layers before its relaxation, and now form a three-dimensional network."]}, "run_times": {"this_property": ["HSE06 single point with band energies (10 atoms, 36 k-points, bands at 9 k-points): 26 s on 16 vCPUs (Intel Xeon).", "r²SCAN+rVV10 single point with independent-particle optics (10 atoms, 60 k-points, 30-point k-mesh for the optics, 117 bands, k·p interpolation between the k-points): 36 s on 4 vCPUs (AMD EPYC).", "r²SCAN+rVV10 single point with independent-particle optics (10 atoms, 60 k-points, 1 k-point for the optics, 23 empty bands): 20 s on 4 vCPUs (AMD EPYC).", "Together these used 11 vCPU-minutes."]}}